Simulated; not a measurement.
{"formula": "La2PdSi2", "space_group": "C2/m", "property": "relaxed structure and formation energy", "method": {"name": "r²SCAN", "program": "dft", "known_error": "On alloys and other crystals with few anions or none in our tests, it missed measured formation enthalpies by 0.05 eV per atom and volumes by 1.5% on average. Its competing phases and elements may have used any of our builds. Put on one zero, their energies agreed within 0.13 meV per atom in nine of ten, but about one magnetic run in fifty ended in another state."}, "notes": ["A learned potential took the relaxation's first steps, and DFT finished it. No distortion of lower symmetry was looked for, except any that an order of spins or orbitals brings, so the crystal may be unstable against one.", "The hull is built from a list of measured and predicted phases of these elements, in the same method. Most of those were relaxed by a learned potential and then loosely by DFT, which in a few left the potential's cell as it was.", "In our tests the cohesive energies of 22 transition metals missed by 0.4 eV per atom on average, and a compound carries its elements' errors in proportion.", "The states at the Fermi level are averaged over about 0.1 eV.", "A label such as La1 counts that element's sites, in the structure's order.", "The formation energy is relative to double hcp La, fcc Pd (ferromagnetic in r²SCAN, unlike the real metal; the moments lower that metal by about 10 meV per Pd atom) and diamond Si.", "Our list of phases has no other structure of this formula, so none was compared."], "structure": {"cell": {"a": 11.094, "b": 4.367, "c": 11.123, "beta": 117.57}, "sites": [["La", "4i", 0.1028, 0, 0.3987], ["La", "4i", 0.2902, 0, 0.8556], ["Pd", "4i", 0.4426, 0, 0.1875], ["Si", "4i", 0.0359, 0, 0.9143], ["Si", "4i", 0.3945, 0, 0.3917]], "relaxed_in": "r²SCAN", "before_relaxation": {"source": "a calculated one from the Alexandria database", "space_group": "C2/m", "cell": {"a": 11.081, "b": 4.368, "c": 11.122, "beta": 117.92}, "sites": [["La", "4i", 0.1039, 0, 0.4004], ["La", "4i", 0.2899, 0, 0.8538], ["Pd", "4i", 0.4411, 0, 0.1866], ["Si", "4i", 0.0354, 0, 0.9142], ["Si", "4i", 0.3932, 0, 0.3911]]}}, "values": {"formation_energy_eV_per_atom": -0.918, "energy_above_hull_meV_per_atom": 8, "cohesive_energy_eV_per_atom": 5.18, "band_gap_eV": 0.0, "states_at_fermi_level_per_eV_per_atom": 0.43, "unenhanced_sommerfeld_coefficient_mJ_per_K2_per_mol_of_atoms": 1.0, "density_g_per_cm3": 6.12, "volume_Å3_per_atom": 23.89, "magnetic_order": "none", "dimensions_of_bonding": 3, "is_polar": false, "nearest_neighbours_Å": {"Si–Si": 2.38, "Pd–Si": 2.52, "La–Si": 3.09}, "neighbours": {"La1": "6 Si at 3.09 to 3.27 Å, 2 Pd at 3.10 Å and 4 La (2 at 3.70, 1 at 3.88 and 1 at 3.95 Å)", "La2": "7 Si at 3.18 to 3.36 Å, 4 Pd (1 at 3.21, 2 at 3.24 and 1 at 3.27 Å) and 1 La at 3.95 Å", "Pd": "3 Si (2 at 2.52 and 1 at 2.56 Å) and 6 La at 3.10 to 3.27 Å", "Si1": "1 Si at 2.38 Å, 2 Pd at 2.52 Å and 6 La at 3.09 to 3.31 Å", "Si2": "1 Si at 2.46 Å, 1 Pd at 2.56 Å (Si–Si–Pd 112°) and 7 La at 3.15 to 3.36 Å"}, "lowest_mixture_of_other_formulas": [{"formula": "LaPdSi", "space_group": "P2_1/c", "share_of_atoms": 0.48, "formation_energy_eV_per_atom": -0.994, "structure_is_from": "the Materials Project"}, {"formula": "La4Si3", "space_group": "I-43d", "share_of_atoms": 0.28, "formation_energy_eV_per_atom": -0.762, "structure_is_by_analogy": true}, {"formula": "La2PdSi3", "space_group": "P6/mmm", "share_of_atoms": 0.24, "formation_energy_eV_per_atom": -0.984, "structure_is_by_analogy": true}], "energy_above_that_mixture_meV_per_atom": 8}, "notes_on_the_results": {"notes": ["The relaxed crystal is itself among the listed phases, one from Alexandria.", "No lower state came from starting with parallel or opposed spins."]}, "run_times": {"relaxation_and_ground_state": ["The learned potential PET-MAD, first guess at the structure, which DFT may not use (10 atoms): 9 s on 4 vCPUs (AMD EPYC).", "r²SCAN single point, 3 runs (10 atoms): from 12 s (128 k-points, light settings) to 26 s (40 k-points, spin-polarised) on 4 vCPUs (AMD EPYC), summing to 53 s.", "r²SCAN single point, 9 runs: from 6 s (10 atoms, 128 k-points, spin-polarised, light settings) to 39 s (20 atoms, 64 k-points, spin-polarised, light settings) on 16 vCPUs (AMD EPYC), summing to 2.9 min.", "r²SCAN relaxation (10 atoms, 196 k-points, 8 steps): 20 s on 16 vCPUs (AMD EPYC).", "r²SCAN single point with band energies (10 atoms, 240 k-points, bands at 278 k-points): 26 s on 16 vCPUs (AMD EPYC).", "Together these used 63 vCPU-minutes."]}}